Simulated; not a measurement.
{"property": "capture of carriers at a defect's level", "host": "monoclinic HfO₂", "formula": "HfO2", "space_group": "P2_1/c", "defect": "an interstitial Ag", "symbol": "Ag_i", "level": "(0/-1)", "series": ["Capture at the levels of Ag_i in monoclinic HfO₂", "Capture at the (0/-1) level of Ag_i in monoclinic HfO₂, alone and with a neighbouring defect", "Capture at the (0/-1) level of interstitials in monoclinic HfO₂", "Capture at the (0/-1) level of interstitial Ag, in several hosts"], "method": "Every value is calculated by DFT, and not measured, in our plane-wave PAW DFT code. Each is under its method's name: the screened hybrid HSE06; DD-r²SCAN, which is r²SCAN with a share of 1/ε∞ = 0.22 of unscreened exact exchange; the middle-range hybrid HISS; or plain r²SCAN, whose gap is too narrow. The cell has 144 sites, on r²SCAN's lattice, with one mean-value k-point and smooth cutoffs centred on 510 eV (HSE06 and HISS) and 540 eV (DD-r²SCAN and r²SCAN). Each charge's start came from a search of many sites, shapes and spins in r²SCAN and HSE06. HSE06 relaxed those starts. To find two states that a downhill path joins, one charge's structure is then given the other charge and relaxed. Each method relaxed both states at those spins, and followed each along the line through the minima, with closed shells kept unpolarised. Lower electronic states were searched for at both minima's structures, and not at the other points. The points take a looser SCF tolerance than the default, which moved a test's energy by under 0.2 meV. Where the carrier leaves its orbital on the defect, the difference of the two curves is extended as a straight line. Levels have Kumagai and Oba's correction (Phys. Rev. B 89, 195205), and count from that method's own band edges. The ions beyond the cell are added, as a second vibration that a point charge displaces, to the relaxation energies, Huang–Rhys factors, light, barriers and cross-sections. Cross-sections follow Alkauskas, Yan and Van de Walle (Phys. Rev. B 90, 075202), on each method's anharmonic curves. All take HSE06's electron–phonon coupling with the bands within 26 meV of the edge, uncorrected for the cell's charge, and a point charge's Sommerfeld factor at HSE06's harmonic mean mass. That analysis is by our own code. There is no spin–orbit coupling, dispersion term, vibrational entropy or narrowing of the gap by vibrations.", "lab_check": {"result": "This kind missed most of the marks that were set before it was compared with measurements. Only its levels passed. The figures are HSE06's, mostly for Si, Ge and GaN, and no gate oxide or silicon nitride was checked.", "levels": "Passed in HSE06 and DD-r²SCAN, and missed in the other two. 55 of 57 were found, and missed by 0.13 eV on average (10% of the gap), and by up to 0.67. DD-r²SCAN's missed by 0.13, HISS's by 0.18 and r²SCAN's by 0.28. Differences within a host missed by 0.14 eV, which is 90% of their mean size, though those over 0.2 eV had the right sign in 93% of pairs. The only three in oxides (Ga₂O₃ and ZnO) were all about 0.4 eV too shallow (34 to 71% of their depth). HSE06's gaps of GaN and AlN are 8% too narrow, and the other hybrids' 5 to 16% too wide. Oxides' gaps may be further off.", "relaxation_energies": "Missed. 20 were too large by 0.17 eV on average (53% of the measured mean), as an offset and not a factor, and the other hybrids' were larger still. In GaN about 0.07 eV of that comes from how the measured ones are defined. Changes within a host were good to 28%, and those over 0.1 eV had the right sign in 96% of pairs. Ten phonon energies were 37% too low, largely as they leave out the ions beyond the cell.", "light": "Missed. All 16 energies were too low, by 0.45 eV on average (17%; DD-r²SCAN's missed by 12% and HISS's by 11%) and by up to 1.3 in ZnO, though changes over 0.2 eV within a host all had the right sign. Ten widths in GaN were within 11% on average, but their order was unreliable.", "cross_sections": "Missed badly. 30 of 44 got a value. The 16 that release under three times their relaxation energy were off by a median factor of 10, and by up to 10⁵. The other 14 were off by a median factor of about 6,000, and by up to 10¹⁰ or more, nearly all too low, as were all 7 at attractive centres.", "barriers": "Missed. The cross-sections' own had a value for only 11, which missed by 0.02 eV on average, or as much as their size. Of the 16 classical barriers on the curves, 8 were under 0.1 eV, and the rest were 0.12 to 2.3 eV. So a high barrier or a small cross-section here doesn't show that the real capture is slow."}, "known_error": "A random sample, of 69 levels of 25 defects, was repeated in HSE06 in a cell about twice as large, at one k-point. In gaps over 2 eV the levels moved by 0.3% of the gap on average, the relaxation energies by 1.5% of their mean and the barriers by 5% of theirs. In narrower gaps those were 1.3%, 7% and 27%, the last mostly in a few cases. Cross-sections typically moved under twofold, but at worst by over 10⁵ (in Ge). By the later, fuller set of those repeats, about one in nine distances between the minima, and one in seven Huang–Rhys factors, moved by 10% or more. Searching 26 crossings in all coordinates changed their barriers by about 20% of their mean, and lowered 5 by over 0.1 eV. In a small cell, VASP's HSE06 repeated 172 sums of the two relaxation energies to 0.3% of their mean in the wider gaps, and to 0.5% in the narrower. In one more it ended in another electronic state, and was 55% higher. A barrier that rests on an extended curve is rough. Searching 47 defects again, with three times the random moves, found a state that was over 0.1 eV lower at 5 of their 154 stable charges (3%), all in oxides.", "definitions": "Q is the mass-weighted distance along the straight line from the higher charge's minimum (x = 0) to the lower's (x = 1). A charge's relaxation energy is its energy at the other's structure above its own minimum. Its phonon energy is from the cell's curvature along Q about that minimum, and its Huang–Rhys factor counts the phonons in its relaxation. A barrier on the curves is the least classical energy at which the two states meet, with the carrier at its band's edge. Tunnelling or a crossing off the line can make a real activation energy far lower, and a repulsive centre's field adds to it. Marcus's is (released − λ)²/4λ, for the mean relaxation energy λ, where the two are within twofold. A capture is inverted if it releases more than the final charge's relaxation energy. Light's energies are vertical ones, between the level and that band's edge. They're given where they lie in the gap and both charges keep the carrier on the defect, and don't show that it glows. A width is at half height, for a Gaussian. It takes one vibration along the line for all those in the cell, and so is narrower than they would give wherever soft and stiff ones both take part. A cross-section is for direct capture by many phonons alone, into one final structure, and is the coefficient over √(3kT/m), with the density-of-states mass. It leaves out capture through excited or hydrogen-like states, other vibrations, Auger capture and light, so a real one can be far larger. The carrier is taken to be in its band, though many oxides trap holes by themselves. A host's atom between the sites, with an empty site beside it, has sometimes just swung aside by about 1 Å, with its bonds whole. A small v is a vacancy.", "notes_with_values_in_HSE06_unless_they_name_another_method": ["In this host HSE06 traps a hole with no defect, about 0.11 eV from its band's edge. So a defect binds one only by as much as its level is deeper than that.", "Some of these results are doubtful; see the notes after them."], "band_gap_eV": {"HSE06": 5.72, "DD-r²SCAN": 6.58, "HISS": 6.58, "r²SCAN": 4.59}, "level_above_valence_band_eV": {"HSE06": 4.61, "DD-r²SCAN": 5.14, "HISS": 5.38, "r²SCAN": 3.78}, "distance_between_the_minima_u½Å": {"HSE06": 5.66, "DD-r²SCAN": 5.91, "HISS": 6.06, "r²SCAN": 5.48}, "longest_move_of_an_atom_Å": {"HSE06": 0.61, "DD-r²SCAN": 0.63, "HISS": 0.65, "r²SCAN": 0.59}, "part_of_each_relaxation_energy_from_ions_beyond_the_cell_eV": 0.28, "states": [{"charge": 0, "net_spin_μB": 1, "structure_in_HSE06": "One Ag lies between the sites, with 6 O at 2.13 to 2.59 Å and 4 Hf at 2.57 to 2.82 Å.", "relaxation_energy_eV": {"HSE06": 1.44, "DD-r²SCAN": 1.5, "HISS": 1.58, "r²SCAN": 1.34}, "phonon_energy_meV": {"HSE06": 22, "DD-r²SCAN": 22, "HISS": 23, "r²SCAN": 21}, "Huang_Rhys_factor": {"HSE06": 56.0, "DD-r²SCAN": 59.0, "HISS": 60.0, "r²SCAN": 54.0}}, {"charge": -1, "net_spin_μB": 0, "structure_in_HSE06": "One O lies between the sites, with 4 Hf at 2.13 to 2.50 Å, 4 O at 2.37 to 2.73 Å and 1 Ag at 2.74 Å. One Ag lies between the sites, with 5 O at 2.14 to 2.74 Å and 4 Hf at 2.56 to 2.76 Å. A 3-fold site of O is empty, 1.10 Å from the O and 1.65 Å from the Ag. Those two atoms are 2.74 Å apart.", "relaxation_energy_eV": {"HSE06": 1.04, "DD-r²SCAN": 1.09, "HISS": 1.12, "r²SCAN": 0.95}, "phonon_energy_meV": {"HSE06": 20, "DD-r²SCAN": 20, "HISS": 21, "r²SCAN": 19}, "Huang_Rhys_factor": {"HSE06": 41.0, "DD-r²SCAN": 43.0, "HISS": 43.0, "r²SCAN": 38.0}}], "electron_capture": {"reaction": "Ag_i(0) + e⁻ → Ag_i(-1)", "centre": "neutral", "energy_released_eV": {"HSE06": 1.11, "DD-r²SCAN": 1.44, "HISS": 1.19, "r²SCAN": 0.81}, "barrier_on_the_curves_eV": {"HSE06": 0.0, "DD-r²SCAN": 0.08, "HISS": 0.0, "r²SCAN": 0.01}, "Marcus's_barrier_eV": {"HSE06": 0.0, "DD-r²SCAN": 0.0, "HISS": 0.0, "r²SCAN": 0.03}, "emitted_light_eV": {"HSE06": 0.06, "DD-r²SCAN": 0.35, "HISS": 0.08}, "absorbed_light_that_frees_the_carrier_eV": {"HSE06": 2.55, "DD-r²SCAN": 2.94, "HISS": 2.78, "r²SCAN": 2.15}, "doubts_on_the_cross_section": "A value over 2.7e-14 cm² passes what s-wave scattering allows at 300 K, so it only shows that the capture is very fast.", "direct_multiphonon_cross_section_at_300_K_cm²": {"HSE06": 4.6e-13, "DD-r²SCAN": 9.6e-14, "HISS": 5.2e-13, "r²SCAN": 3.9e-13}, "its_range_among_the_hybrids_in_decades": 0.7, "in_HSE06": {"coupling_eV_per_u½Å": 0.067, "coupling_taken_at": "Ag_i(-1)", "Sommerfeld_factor_at_300_K": 1.0, "coefficient_at_300_K_cm³_per_s": 4.3e-06, "cross_section_cm²": {"150 K": 6.8e-13, "450 K": 3.6e-13}, "its_activation_energy_near_300_K_eV": -0.02}}, "hole_capture": {"reaction": "Ag_i(-1) + h⁺ → Ag_i(0)", "centre": "attractive", "energy_released_eV": {"HSE06": 4.61, "DD-r²SCAN": 5.14, "HISS": 5.38, "r²SCAN": 3.78}, "barrier_on_the_curves_eV": {"HSE06": "over 2.5", "DD-r²SCAN": "over 2.5", "HISS": "over 2.5", "r²SCAN": 2.04}, "Marcus's_barrier_eV": {"HSE06": 2.28, "DD-r²SCAN": "over 2.5", "HISS": "over 2.5", "r²SCAN": 1.5}, "emitted_light_eV": {"HSE06": 3.17, "DD-r²SCAN": 3.64, "HISS": 3.8, "r²SCAN": 2.43}, "its_width_at_0_K_eV": {"HSE06": 0.47, "DD-r²SCAN": 0.47, "HISS": 0.48, "r²SCAN": 0.47}, "absorbed_light_that_frees_the_carrier_eV": {"HSE06": 5.66, "DD-r²SCAN": 6.23, "HISS": 6.5}, "doubts_on_the_cross_section": "In HSE06 the capture releases over three times its relaxation energy, where one vibration gives far too little, and other routes usually take over. An attractive centre often captures much faster through its hydrogen-like states.", "direct_multiphonon_cross_section_at_300_K_cm²": {"HSE06": "under 1e-24", "DD-r²SCAN": "under 1e-24", "HISS": "under 1e-24", "r²SCAN": "under 1e-24"}, "in_HSE06": {"coupling_eV_per_u½Å": 0.022, "coupling_taken_at": "Ag_i(0)", "Sommerfeld_factor_at_300_K": 15.0}}, "agreement_between_methods": {"the_level_lies": {"in the gap's upper half": "HSE06, DD-r²SCAN, HISS and r²SCAN"}, "the_lower_barrier_on_the_curves_is": {"the electron's": "HSE06, DD-r²SCAN, HISS and r²SCAN"}, "the_electron's_capture_is": {"inverted": "HSE06, DD-r²SCAN and HISS", "not inverted": "r²SCAN"}, "the_hole's_capture_is": {"inverted": "HSE06, DD-r²SCAN, HISS and r²SCAN"}, "range_of_λ_among_the_hybrids_as_percent_of_its_mean": 8}, "atoms_in_HSE06": {"orbital_that_takes_the_carrier": "By Löwdin's projections at x = 0.5 and one k-point, which can make like atoms differ, it has 21% on Ag1 (mostly s), 16% on Hf3 (mostly d), 9% on Hf1 (mostly d), 9% on O2 (mostly p), 6% on Hf2 (mostly d) and 5% on Hf4 (mostly d), and 2% on the half of the atoms that is furthest from the defect.", "bonds_and_near_distances_that_change_most_Å_from_0_to_-1": ["Hf6–O2 3.245 → 2.505", "O2–Ag1 2.180 → 2.736", "O5–Ag1 2.572 → 2.782", "O2–Hf2 2.165 → 2.326", "Hf2–O1 2.231 → 2.368", "O4–Ag1 2.536 → 2.666"], "columns": "atom | place at x = 0, in Å from the defect's middle | move to x = 1, in Å | moments at x = 0 and 1, in μB | Bader charges likewise", "nearest_atoms": ["Ag1 | 0.00 0.00 0.00 | 0.04 0.07 0.17 | 0.21 0.00 | 0.20 -0.28", "O1 | -1.21 1.71 0.38 | 0.01 0.09 -0.02 | 0.00 0.00 | -1.32 -1.32", "O2 | -0.76 -1.41 1.49 | -0.22 -0.47 0.31 | 0.08 0.00 | -1.31 -1.38", "O3 | 1.91 1.09 -0.75 | -0.05 -0.03 -0.01 | 0.06 0.00 | -1.38 -1.38", "O4 | -0.57 0.66 -2.38 | 0.00 -0.01 0.03 | 0.01 0.00 | -1.36 -1.37", "O5 | 0.03 -2.08 -1.51 | 0.00 -0.04 -0.03 | 0.05 0.00 | -1.35 -1.36", "Hf1 | 1.22 -0.47 -2.22 | -0.04 -0.04 0.05 | 0.15 0.00 | 2.64 2.69", "O6 | 1.32 1.14 1.92 | 0.08 0.08 0.01 | 0.02 0.00 | -1.41 -1.41", "Hf2 | -2.40 -0.05 1.07 | 0.04 -0.10 -0.01 | 0.01 0.00 | 2.71 2.62", "Hf3 | 0.71 -2.62 0.46 | -0.13 0.05 0.05 | 0.14 0.00 | 2.66 2.60", "Hf4 | 2.90 -0.03 0.91 | -0.01 -0.01 0.02 | 0.07 0.00 | 2.73 2.74", "Hf5 | 0.23 -0.49 3.16 | -0.01 -0.03 -0.06 | 0.00 0.00 | 2.77 2.70", "O7 | -0.97 -1.90 3.97 | -0.04 0.18 0.20 | 0.00 0.00 | -1.34 -1.33", "Hf6 | -2.63 -3.03 3.58 | 0.15 0.08 -0.09 | 0.00 0.00 | 2.78 2.78"]}, "curves_in_HSE06": {"columns": "x | Q in u½Å | the cell's energy in eV above its own minimum, of Ag_i(0) | of Ag_i(-1). Brackets mark a point that the curve leaves out, as one charge's electrons are changing their state there or before it, and a dash one that wasn't obtained.", "points": ["-0.87 | -4.92 | 2.645 | (3.774)", "-0.68 | -3.87 | 1.442 | 2.537", "-0.49 | -2.77 | 0.643 | 1.688", "-0.30 | -1.72 | 0.217 | 1.194", "0.00 | 0.00 | 0.000 | 0.759", "0.17 | 0.94 | 0.045 | 0.596", "0.33 | 1.89 | 0.159 | 0.437", "0.50 | 2.83 | 0.327 | 0.280", "0.67 | 3.77 | 0.545 | 0.140", "0.83 | 4.72 | 0.819 | 0.039", "1.00 | 5.66 | 1.158 | 0.000", "1.33 | 7.51 | 2.065 | 0.194", "1.56 | 8.81 | 2.988 | 0.651", "1.77 | 10.04 | 4.220 | 1.466", "1.97 | 11.12 | 5.794 | 2.687"]}, "repeats": {"HSE06_in_96_sites_at_one_k_point": {"level_above_valence_band_eV": 4.63, "distance_u½Å": 6.07, "relaxation_energies_eV": [1.46, 1.04], "barriers_eV": {"electron": 0.0, "hole": "over 2.5"}, "sum_of_that_cell's_own_two_relaxation_energies_at_those_structures_eV": {"HSE06 in our DFT code": 1.845, "HSE06 in VASP 6.6.1, at 600 eV": 1.831, "the RPA on HSE06's orbitals, in our DFT code, for which one k-point is rough, above all in a narrow gap": 1.887}}, "HSE06_in_288_sites_at_one_k_point": {"level_above_valence_band_eV": 4.62, "distance_u½Å": 6.12, "relaxation_energies_eV": [1.46, 1.03], "barriers_eV": {"electron": 0.0, "hole": "over 2.5"}, "cross_sections_at_300_K_cm²": {"electron": 5.1e-13, "hole": "under 1e-24"}}, "electron's_barrier_in_HSE06_by_a_search_in_all_coordinates_eV": "0.00, by extrapolation"}, "host_crystal": {"primitive_cell_Å": ["5.1136 0.0000 -0.0068", "0.0000 5.1816 0.0000", "-0.8647 0.0000 5.2237"], "supercell_matrix": [[-1, 2, -1], [1, 2, 1], [2, -1, -1]], "nearest_image_Å": 12.4, "means_over_directions_in_r²SCAN": {"optical_permittivity": 4.55, "static_permittivity": 17.6, "mean_longitudinal_optical_phonon_meV": 83}, "masses_of_one_band_and_valley_in_HSE06": {"electron": {"density_of_states": 1.6, "harmonic_mean": 1.3}, "hole": {"density_of_states": 3.1, "harmonic_mean": 2.7}}}, "notes_on_the_results": {"notes_with_values_in_HSE06_unless_they_name_another_method": ["Ag_i(0) is never the lowest charge (a negative U), by at least 0.19 eV: +1 and -1 are equal at 4.80 eV from the valence band's edge.", "In HSE06, DD-r²SCAN and HISS an atom moves by over 0.6 Å, so one straight vibration describes the change only roughly."]}, "run_times": ["HSE06 relaxation and search for lower electronic states in our DFT code, 3 runs (145 atoms): 29 to 44 s each on one H100.", "HSE06 in our DFT code: both charges' relaxations, the points of both curves, and the searches for lower electronic states, 3 runs (97 to 289 atoms): 142 to 956 s each on one H100.", "HSE06 relaxation of the perfect supercell, and band edges in the primitive cell, in our DFT code, 3 runs (96 to 288 atoms): 12 to 42 s each on one H200.", "HSE06 electron–phonon couplings with the band edges in our DFT code, 2 runs (145 to 289 atoms): 161 to 697 s each on one H100.", "DD-r²SCAN in our DFT code: both charges' relaxations, the points of both curves, and the searches for lower electronic states (145 atoms): 433 s on one H100.", "DD-r²SCAN relaxation of the perfect supercell, and band edges in the primitive cell, in our DFT code (144 atoms): 17 s on one H200.", "HISS in our DFT code: both charges' relaxations, the points of both curves, and the searches for lower electronic states (145 atoms): 315 s on one H100.", "HISS relaxation of the perfect supercell, and band edges in the primitive cell, in our DFT code (144 atoms): 49 s on one H200.", "r²SCAN in our DFT code: both charges' relaxations, the points of both curves, and the searches for lower electronic states (145 atoms): 2,017 s on 32 vCPUs (AMD EPYC 9755).", "r²SCAN relaxation of the perfect supercell, and band edges in the primitive cell, in our DFT code (144 atoms): 20 s on 32 vCPUs (AMD EPYC).", "HSE06 search for the two states' crossing in all coordinates, in our DFT code (145 atoms): 367 s on one H100.", "two points in the RPA on HSE06's orbitals in our DFT code, in the small cell, 2 runs (97 atoms): 772 to 2,213 s each on one H100."]}